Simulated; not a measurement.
{"subject": "A step of wet etching: the Al–N bond of AlF₂(H₂O)–NHAl(OH)₂(H₂O), attacked in water by H₃O⁺ (hydrolysis), with 3 further water molecules", "context": "The cluster is a free molecule that stands for one site of AlN, with no lattice to hold it. A metal starts with at most four neighbours here, fewer than it has in many solids, and so may react far more easily than its film. Its levels include its uptake of water, which is taken to be fast, so they aren't like for like with a nonmetal's. It can take up only the case's own few waters, which it shares with any second metal, so it may still have too few. The etchant is met in acid baths. Clusters and etchants are crossed systematically, so this needn't be a workable etch, and one step's rate isn't a film's etch rate.", "cluster_smiles": "[OH][Al]([OH])(<-[OH2])[NH:2][Al:1](<-[OH2])([F])[F]", "etchant_smiles": "[OH3+:3]", "numbered_atoms": "1 is the centre, 2 leaves it, and 3 or an atom like it attacks. Protons on N, O, S and halogens are free to move, so the names are of the starting forms.", "total_charge": 1, "method": {"search": "A learned potential (OrbMol-v2), with a correction for the solvent that we fitted to DFT, searched at random for the complexes, intermediates and saddles, with protons passing directly or by way of the other molecules. It kept only paths on which the named etchant breaks the named bond, though a water may bind the centre too, and which leave the cluster's other bonds whole. So an attack by another of the molecules, on another bond or on a capping group may be faster. It also left out structures with a further bridge to a metal, which can be much lower. Most of that search ran on a quicker network that we taught to copy the potential, which then refined the lowest. A second search tried more of the waters on each metal, and other ways of sharing them and their protons, at the minima and saddles of the likelier paths, and a third did so again at those that then seemed to decide the barrier. DFT converged those that seemed clearly lower, and ωB97M-V chose among them. B3LYP-D4 binds each of a metal's ligands about 10 kJ/mol more weakly than ωB97M-V. That, and its liking for H₃O⁺, were then allowed for in choosing those forms, the paths and the side wells. All structures are closed shells, so no path by way of radicals, or of the solid's own electrons and holes, was searched.", "structures_and_vibrations": "B3LYP-D4 in PySCF, in a C-PCM continuum of water with SMD's radii (but at least 2 Å for metals), then converged the lowest candidates, followed each saddle downhill to both its ends by relaxations in short steps, and gave the vibrations, by differences of its forces. Its basis is def2-SVP on H to F, and def2-TZVP on heavier atoms without the main groups' f functions, with diffuse functions on N, chalcogens and halogens. Every structure, vibration and energy here is from DFT or beyond. ", "energies": "Final energies are single points by PySCF, in the def2-TZVPD basis with density fitting, in SMD's continuum of water at 25 °C, with SMD18's radii for Br and I and at least 2 Å for each metal. Elements past Kr have def2's scalar-relativistic core potentials, and there is no other relativity, no spin–orbit coupling and no counterpoise correction. The second continuum is C-PCM, with 1.2 times the van der Waals radii (1.32 Å for H, and at least 2.4 Å for metals) and no surface tensions. The values in a vacuum are on the same structures. There most ions with two or more negative charges don't bind their last electrons, which only the basis holds in. CCSD(T) is a composite estimate of its basis limit in a vacuum, with ωB97M-V's solvation energy added: Hartree–Fock in quadruple zeta, MP2's correlation extrapolated from triple and quadruple zeta (both by PySCF), and Psi4's DLPNO-CCSD(T) less its local MP2 in triple zeta, with its normal cut-offs, but for a tight one on pairs and looser ones on triples. The bases are jun-cc-pV(n+d)Z for H, B to F and Al to Cl, cc-pwCVnZ for the d block, and aug-cc-pwCVnZ less its highest diffuse shell for the heavier p block, with core potentials from Cu on. The d block's outer cores and the heavier p block's d shells are correlated, and other cores are frozen. On 14 small reactions of ours, the local approximation was 0.014 eV (0.6% of their mean size) from canonical CCSD(T) on average, and at most 0.04 eV (3%), and bound every complex a little too weakly.", "charges_and_bond_orders": "Charges, Wiberg's bond orders (both in intrinsic atomic orbitals) and frontier levels are ωB97M-V's in SMD. Atoms are numbered by their lines in that point's own structure, and angles are in degrees.", "free_energies": "A free energy adds to each method's energy the zero-point and thermal terms of a rigid rotor and harmonic oscillator, with Grimme's free-rotor entropy for soft modes, at 1 mol/L. Each state is the lowest arrangement that was found for it, with no symmetry number or entropy of conformers, so values are for one bond. Changes of conformer and of hydrogen bonds, the moves of protons away from an intermediate's centre or within the reactants' and products' complexes, and a metal's uptake of water are all taken to be fast.", "barriers_and_rates": "The barrier is the largest rise in free energy along the path, from the separate reactants, their complex, or any intermediate that is reached before that rise's top. B3LYP-D4, with estimated thermal terms, judges which minima off the path are so reached. But where such a minimum seemed deep enough to raise the barrier, and its way in lay within about 30 kJ/mol of that top, ωB97M-V at 25 °C settles it for all methods. Every method's barrier is along the path that is lowest by ωB97M-V, which needn't be its own lowest. Rates are Eyring's, with no tunnelling or recrossing. The continuum is that of pure water at 25 °C at every temperature, which is a rough stand-in for a hot or concentrated bath, and its own entropy is counted in the energy. Bringing molecules together costs a gas's entropy here, so a barrier from the separate reactants probably grows too fast with temperature, by roughly 15 kJ/mol in 100 K, and these rates give no reliable activation energy."}, "known_errors": "These calculations missed their check against measurements, in every method. On 31 measured rates of molecules in water, ωB97M-V's barriers are 13 kJ/mol (17%) off on average, which is over a hundredfold in rate. It orders 49 of 53 clearly different pairs of molecules' rates rightly, but its differences are about as far off as the measured ones are large. Against 19 etch rates of Si, Ge and their compounds, each taken as one site's barrier, it's 27 kJ/mol (30%) off, and orders only 16 of 21 clear pairs rightly, so it doesn't predict selectivities. Its 22 activation energies are 30 kJ/mol (51%) too low on average. No molecule tested an oxidation, fluoride's attack on Si, or any bond of Si or Ge but Si–O, and nothing tested HfO₂, ZrO₂, a low-k film or any III–V compound but AlN. For metals, ωB97M-V's barriers are 15 kJ/mol (29%) too low on average for eight exchanges on dissolved Al and Ga. Against nine etch rates of metals' oxides they are 44 (54%) too low, and order only 8 of 14 clear pairs rightly. Water's own path also runs in such a bath, so a barrier above water's doesn't mean that this etchant slows the step. In our own tests, three new searches in place of the one, with an earlier and less thorough way of following them up, moved 102 barriers by 4 kJ/mol (6%) on average, 13 of them by over 10, and by at most 26. Converging and vibrating the structures again in a triple-zeta basis on every atom moved 21 smaller cases' barriers by 1.2 kJ/mol (1.4%) on average, and by at most 4. The forces leave out the grid's response. Adding it, on a finer grid, moved 34 structures' free energies by 0.3 kJ/mol on average (0.4% of a typical barrier), and by at most 3.", "separate_reactants": {"about": "The zero of every level is the cluster alone at 1 mol/L, and the etchant together with its waters at 1 mol/L, each in the continuum. The cluster's form has NH₂(Al)(Al) and OH(Al) in place of the named form's NH(Al)(Al) and OH₂(Al), since none was found that is clearly lower by ωB97M-V. Its metal has taken up no more water there, so the other levels include any that it then binds.", "cluster": {"centre": "Al6", "centre's_charge": 1.65, "centre's_neighbours": [{"atoms": "Al6–N5", "group": "NH₂(Al), which leaves", "length_ang": 1.907, "bond_order": 0.46, "charge": -1.07, "hydrogen_bonds_accepted": 0}, {"atoms": "Al6–O7", "group": "OH", "length_ang": 1.76, "bond_order": 0.56, "charge": -0.92, "hydrogen_bonds_accepted": 1, "angle_from_the_leaving_atom": 104}, {"atoms": "Al6–F8", "group": "F", "length_ang": 1.698, "bond_order": 0.57, "charge": -0.66, "hydrogen_bonds_accepted": 0, "angle_from_the_leaving_atom": 111}, {"atoms": "Al6–F9", "group": "F", "length_ang": 1.699, "bond_order": 0.56, "charge": -0.66, "hydrogen_bonds_accepted": 0, "angle_from_the_leaving_atom": 107}], "highest_filled_eV": -11.165, "lowest_empty_eV": 0.431}, "etchant_with_its_waters": {"molecules": "H₃O⁺ + 3 H₂O", "highest_filled_eV": -12.24, "imaginary_modes_counted_as_real_per_cm": ["30i"]}}, "mechanism": "hydrolysis, in which the metal's uptake of water isn't counted as a step of its own", "lowest_path_found": [{"point": "the reactants' complex", "molecules": "Al₂H₁₄NO₇F₂⁺ + H₂O", "free_energy_at_25_C_kJ_per_mol": {"ωB97M-V": -37.2, "PBE0-D3(BJ)": -19.3, "r²SCAN-D4": -37.6, "LC-ωPBE-D3(BJ)": -28.0, "ωB97M-V in C-PCM": -41.4}, "energy_without_thermal_terms_by_ωB97M-V_kJ_per_mol": -130.4, "centre": "Al6", "centre's_charge": 1.51, "centre's_neighbours": [{"atoms": "Al6–N5", "group": "NH₂(Al), which leaves", "length_ang": 1.979, "bond_order": 0.42, "charge": -1.04, "hydrogen_bonds_accepted": 0}, {"atoms": "Al6–O4", "group": "OH₂", "length_ang": 1.999, "bond_order": 0.32, "charge": -0.69, "hydrogen_bonds_accepted": 0, "angle_from_the_leaving_atom": 90}, {"atoms": "Al6–O7", "group": "OH₂", "length_ang": 2.007, "bond_order": 0.32, "charge": -0.69, "hydrogen_bonds_accepted": 0, "angle_from_the_leaving_atom": 178}, {"atoms": "Al6–F8", "group": "F", "length_ang": 1.773, "bond_order": 0.45, "charge": -0.66, "hydrogen_bonds_accepted": 1, "angle_from_the_leaving_atom": 95}, {"atoms": "Al6–F9", "group": "F", "length_ang": 1.78, "bond_order": 0.44, "charge": -0.66, "hydrogen_bonds_accepted": 1, "angle_from_the_leaving_atom": 92}, {"atoms": "Al6–O13", "group": "OH₂", "length_ang": 1.943, "bond_order": 0.36, "charge": -0.72, "hydrogen_bonds_accepted": 0, "angle_from_the_leaving_atom": 96}]}, {"point": "saddle 1", "what": "Between the two ends of its descents, Al6–N5 breaks.", "unstable_mode_per_cm": "66i", "that_mode_mostly_changes": ["N5–Al6"], "free_energy_at_25_C_kJ_per_mol": {"ωB97M-V": 25.3, "PBE0-D3(BJ)": 41.2, "r²SCAN-D4": 27.1, "LC-ωPBE-D3(BJ)": 36.8, "ωB97M-V in C-PCM": 11.3}, "energy_without_thermal_terms_by_ωB97M-V_kJ_per_mol": -54.8, "centre": "Al6", "centre's_charge": 1.59, "centre's_neighbours": [{"atoms": "Al6–N5", "group": "NH₂(Al), which leaves", "length_ang": 3.263, "bond_order": 0.07, "charge": -1.09, "hydrogen_bonds_accepted": 0}, {"atoms": "Al6–O7", "group": "OH", "length_ang": 1.768, "bond_order": 0.55, "charge": -0.92, "hydrogen_bonds_accepted": 1, "angle_from_the_leaving_atom": 72}, {"atoms": "Al6–F8", "group": "F", "length_ang": 1.719, "bond_order": 0.54, "charge": -0.67, "hydrogen_bonds_accepted": 0, "angle_from_the_leaving_atom": 179}, {"atoms": "Al6–F9", "group": "F", "length_ang": 1.708, "bond_order": 0.54, "charge": -0.67, "hydrogen_bonds_accepted": 0, "angle_from_the_leaving_atom": 75}, {"atoms": "Al6–O10", "group": "OH", "length_ang": 1.766, "bond_order": 0.55, "charge": -0.92, "hydrogen_bonds_accepted": 1, "angle_from_the_leaving_atom": 74}]}, {"point": "the products' complex", "molecules": "AlH₈O₄F₂⁺ + AlH₈NO₄", "free_energy_at_25_C_kJ_per_mol": {"ωB97M-V": -91.0, "PBE0-D3(BJ)": -73.2, "r²SCAN-D4": -96.9, "LC-ωPBE-D3(BJ)": -81.3, "ωB97M-V in C-PCM": -103.0}, "energy_without_thermal_terms_by_ωB97M-V_kJ_per_mol": -180.1, "centre": "Al6", "centre's_charge": 1.54, "centre's_neighbours": [{"atoms": "Al6–N5", "group": "NH₃(Al), which leaves", "length_ang": 5.783, "bond_order": 0, "charge": -0.8, "hydrogen_bonds_accepted": 0}, {"atoms": "Al6–O3", "group": "OH₂", "length_ang": 1.994, "bond_order": 0.32, "charge": -0.69, "hydrogen_bonds_accepted": 0}, {"atoms": "Al6–O7", "group": "OH₂", "length_ang": 1.991, "bond_order": 0.32, "charge": -0.69, "hydrogen_bonds_accepted": 0}, {"atoms": "Al6–F8", "group": "F", "length_ang": 1.743, "bond_order": 0.49, "charge": -0.69, "hydrogen_bonds_accepted": 0}, {"atoms": "Al6–F9", "group": "F", "length_ang": 1.767, "bond_order": 0.43, "charge": -0.64, "hydrogen_bonds_accepted": 1}, {"atoms": "Al6–O11", "group": "OH₂", "length_ang": 1.913, "bond_order": 0.37, "charge": -0.73, "hydrogen_bonds_accepted": 0}, {"atoms": "Al6–O12", "group": "OH₂", "length_ang": 1.917, "bond_order": 0.38, "charge": -0.74, "hydrogen_bonds_accepted": 0}]}], "barrier": {"at_25_C_kJ_per_mol": {"ωB97M-V": 62.5, "PBE0-D3(BJ)": 60.5, "r²SCAN-D4": 64.7, "LC-ωPBE-D3(BJ)": 64.8, "ωB97M-V in C-PCM": 52.7}, "range_over_the_methods_kJ_per_mol": 12.1, "that_range_as_percent_of_ωB97M-V's_barrier": 19, "by_ωB97M-V_it_runs": "from the reactants' complex to saddle 1", "its_parts_by_ωB97M-V_kJ_per_mol": {"energy_in_a_vacuum": 187.1, "the_continuum": -111.6, "zero_point_energy": -10.6, "thermal_enthalpy": 1.5, "minus_T_times_entropy": -3.9}, "the_same_rise_by_the_structures'_B3LYP-D4_kJ_per_mol": 52.0}, "rates": [{"celsius": 25, "barrier_by_ωB97M-V_kJ_per_mol": 62.5, "log10_of_the_rate_per_second_with_1_mol_per_L_of_etchant": {"ωB97M-V": 1.8, "PBE0-D3(BJ)": 2.2, "r²SCAN-D4": 1.5, "LC-ωPBE-D3(BJ)": 1.4, "ωB97M-V in C-PCM": 3.6}}, {"celsius": 80, "barrier_by_ωB97M-V_kJ_per_mol": 61.9, "log10_of_the_rate_per_second_with_1_mol_per_L_of_etchant": {"ωB97M-V": 3.7, "PBE0-D3(BJ)": 4.0, "r²SCAN-D4": 3.4, "LC-ωPBE-D3(BJ)": 3.4, "ωB97M-V in C-PCM": 5.2}}, {"celsius": 160, "barrier_by_ωB97M-V_kJ_per_mol": 61.0, "log10_of_the_rate_per_second_with_1_mol_per_L_of_etchant": {"ωB97M-V": 5.6, "PBE0-D3(BJ)": 4.6, "r²SCAN-D4": 5.3, "LC-ωPBE-D3(BJ)": 5.1, "ωB97M-V in C-PCM": 6.8}}], "net_reaction": {"about": "That bond's reaction with the neutral reagent, between separate molecules in the continuum with no explicit water, each at 1 mol/L but for water, which is pure. The form of [OH][Al]([OH])(<-[OH2])[NH][Al](<-[OH2])([F])[F] that is used has NH₂(Al)(Al) and OH(Al) in place of the named form's NH(Al)(Al) and OH₂(Al), since none was found that is clearly lower by ωB97M-V. The form of [NH2][Al]([OH])([OH])<-[OH2] that is used has NH₃(Al) and OH(Al) in place of the named form's NH₂(Al) and OH₂(Al), since none was found that is clearly lower by ωB97M-V. Against eight measured equilibria, ωB97M-V's net reactions are 28 kJ/mol (109%) too favourable for the four in which HF replaces a borate's OH, and 6 (47%) off on average for the rest.", "smiles": "O + [OH][Al]([OH])(<-[OH2])[NH][Al](<-[OH2])([F])[F] >> [NH2][Al]([OH])([OH])<-[OH2] + [OH][Al](<-[OH2])([F])[F]", "free_energy_at_25_C_kJ_per_mol": {"ωB97M-V": -31.4, "PBE0-D3(BJ)": -23.7, "r²SCAN-D4": -28.4, "LC-ωPBE-D3(BJ)": -26.4, "CCSD(T)": -34.5, "ωB97M-V in C-PCM": -25.2}, "energy_without_thermal_terms_by_ωB97M-V_kJ_per_mol": -9.1}, "starts_in_the_search": 11301, "series": ["MF₂(H₂O)–NHM(OH)₂(H₂O), in which what changes is the element M", "AlF₂(H₂O)–NHAl(OH)₂(H₂O) with each etchant"], "structures_ang": {"the separate cluster": ["O -0.014 -1.773 -0.159", "Al 1.081 -0.529 0.663", "O 1.493 -1.250 2.181", "O 2.445 -0.096 -0.315", "N -0.180 0.907 0.766", "Al -1.293 1.266 -0.740", "O -1.619 -0.323 -1.424", "F -2.704 2.082 -0.268", "F -0.389 2.235 -1.804", "H 0.355 -2.558 -0.596", "H 2.250 -0.906 2.674", "H -0.792 0.728 1.573", "H -2.516 -0.592 -1.665", "H 0.332 1.763 1.015", "H -0.744 -1.342 -0.761", "H 2.294 0.387 -1.139"], "the reactants' complex": ["O -1.619 0.997 -1.606", "Al -1.939 -0.307 -0.417", "O -3.480 -1.141 -0.320", "O 2.208 -1.842 0.906", "N -0.398 -0.800 0.606", "Al 1.403 -0.257 -0.009", "O 3.252 0.210 -0.636", "F 1.762 0.702 1.439", "F 1.250 -1.233 -1.489", "O -1.343 -1.661 -1.807", "O -0.351 2.253 2.127", "O -2.384 1.037 0.963", "O 0.827 1.332 -0.966", "H -1.632 0.729 -2.536", "H -4.112 -0.816 0.333", "H 2.841 -1.674 1.625", "H 2.602 -2.534 0.350", "H -0.374 -1.823 0.658", "H 3.613 -0.323 -1.364", "H 3.957 0.278 0.030", "H -0.355 -1.655 -1.864", "H -1.608 -2.583 -1.659", "H -0.191 3.154 1.806", "H -0.495 -0.505 1.582", "H 0.466 1.749 1.908", "H -3.076 1.679 0.739", "H -1.629 1.556 1.385", "H -0.146 1.310 -1.291", "H 0.950 2.168 -0.491"], "saddle 1": ["O 0.962 0.455 -2.091", "Al 0.272 -0.444 -0.479", "O -0.866 1.084 -0.195", "O -1.152 -1.153 -1.659", "N 1.650 0.144 0.580", "Al 0.301 1.353 3.295", "O -0.138 -0.356 3.178", "F -0.407 1.961 4.738", "F 1.984 1.558 3.497", "O -0.328 2.324 1.960", "O 1.200 -2.122 -1.070", "O -0.626 -1.417 0.925", "O -1.052 0.340 -3.888", "H 0.362 0.538 -2.874", "H -1.826 0.995 -0.295", "H -1.311 -0.689 -2.521", "H -2.018 -1.321 -1.253", "H 2.355 0.805 0.262", "H 1.817 0.137 -2.422", "H -0.683 -0.713 3.893", "H -0.970 3.012 2.185", "H -0.683 1.607 0.671", "H 1.939 -2.416 -0.514", "H 2.055 -0.422 1.322", "H 0.690 -2.913 -1.314", "H -0.448 -1.026 1.865", "H -0.483 -2.374 0.977", "H -0.958 -0.057 -4.769", "H -1.637 1.107 -4.004"], "the products' complex": ["O -3.538 -0.771 -1.574", "Al -2.218 -0.399 -0.457", "O 3.487 -1.103 0.531", "O -0.874 -0.555 -1.946", "N -3.581 -0.286 1.065", "Al 2.118 0.327 0.297", "O 3.403 1.325 -0.850", "F 2.799 1.133 1.684", "F 1.591 -0.551 -1.143", "O -1.643 1.288 -0.211", "O 0.906 -0.688 1.374", "O 0.846 1.720 -0.044", "O -1.229 -1.649 0.381", "H 3.770 -1.601 -0.254", "H 4.294 -0.874 1.021", "H 0.082 -0.551 -1.670", "H -0.956 0.111 -2.647", "H -3.165 -0.060 1.973", "H -4.086 -1.169 1.191", "H 4.279 1.530 -0.482", "H -2.095 1.832 0.448", "H -3.298 -0.960 -2.490", "H -4.298 0.425 0.890", "H 0.680 -0.313 2.238", "H 0.039 -1.087 0.971", "H 3.552 1.000 -1.754", "H 0.963 2.537 0.465", "H -0.176 1.536 -0.103", "H -1.652 -2.148 1.092"]}, "run_times": ["search by a learned potential (OrbMol-v2) plus a model of solvation (29 atoms): 636 s on 32 vCPUs (AMD EPYC).", "convergence of saddles, with the descents to their ends, by B3LYP-D4 in C-PCM water, in PySCF, 2 runs (29 atoms): 532 to 925 s each on 8 vCPUs (Intel Xeon).", "relaxation of the lowest candidates by B3LYP-D4 in C-PCM water, in PySCF, 5 runs (16 to 29 atoms): 170 to 562 s each on 8 vCPUs (AMD EPYC, Intel Xeon).", "search by a learned potential (OrbMol-v2) plus a model of solvation, 10 runs (11 to 29 atoms): 48 to 857 s each on 16 vCPUs (AMD EPYC, Intel Xeon).", "vibrations by B3LYP-D4 in C-PCM water, in PySCF, 4 runs (29 atoms): 594 to 753 s each on 32 vCPUs (AMD EPYC, Intel Xeon).", "def2-TZVPD single points in PySCF, in four functionals in SMD water, and in ωB97M-V also in C-PCM and a vacuum, 5 runs (29 atoms): 524 to 900 s each on 8 vCPUs (AMD EPYC, Intel Xeon).", "vibrations by B3LYP-D4 in C-PCM water, in PySCF (16 atoms): 253 s on 16 vCPUs (Intel Xeon).", "relaxation of the lowest candidates by B3LYP-D4 in C-PCM water, in PySCF, 4 runs (3 to 13 atoms): 17 to 152 s each on 4 vCPUs (AMD EPYC).", "vibrations by B3LYP-D4 in C-PCM water, in PySCF, 4 runs (3 to 13 atoms): 7 to 149 s each on 4 vCPUs (AMD EPYC, Intel Xeon).", "search by a learned potential (OrbMol-v2) plus a model of solvation, 2 runs (3 to 8 atoms): 10 to 169 s each on 4 vCPUs (AMD EPYC).", "def2-TZVPD single points in PySCF, in four functionals in SMD water, and in ωB97M-V also in C-PCM and a vacuum, 5 runs (3 to 16 atoms): 18 to 322 s each on 4 vCPUs (AMD EPYC)."]}